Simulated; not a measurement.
{"formula": "TlPdUSe3", "space_group": "Cmcm", "property": "orbital make-up of the electronic states", "method": {"name": "r²SCAN+rVV10, with Löwdin's projections of the states", "program": "our DFT code", "known_error": "In our tests on 61 crystals, our DFT code and VASP agreed within 0.05 eV on a centre and 1 point on a share nine times in ten, but another choice of orbitals often changes a share by 10 to 60% of itself, and typically moves a centre by 0.1 eV, or by 0.3 for an early metal's d and 0.7 for a metal's p."}, "notes": ["Our DFT code projects the states on free atoms' orbitals, made orthogonal by Löwdin's method, and our own script averages over energy, so counts and shares are approximate.", "A shell's centre is the mean energy of the middle 80% of its filled states, over all its element's atoms, and its marks are the means around their 10% and 90% points. Its count includes its share of the bonds, so a formally empty shell has one too.", "Energies are from the valence-band top, and states are counted down to −12 eV, or −17 for Tl 6s, Tl 6p, U 6d and Se 4p. A shell may have gaps between its marks, so its centre is a mean and needn't be a level. Weight in a distant band can pull a mark far out, and the centre too.", "In reality the 5f states of U are much changed by spin–orbit coupling and by correlation, which are left out, so their figures are only a rough guide.", "The shares of the highest filled and the lowest empty state are means over any states that are degenerate with them. Those within 0.3 eV can differ, since a flatter band nearby can outweigh that state.", "The rest of the states lies in shells that aren't named, such as most elements' outer s, or in no orbital, as between the atoms. Most metals' empty p shells aren't projected on, so their neighbours' counts and shares take in part of that weight.", "The d shell of U is wide enough to take in part of the neighbours' states, so its weight in the filled states can be too high.", "These states are calculated without spin–orbit coupling, which would split Se 4p and Tl 6p.", "The remaining notes are on the crystal's structure and ground state.", "A partly filled 5f shell has several states in r²SCAN, and a calculation can end in one that is up to 0.1 eV per atom above the lowest, with another gap and another ranking of the magnetic orders.", "The ground state's moments on uranium are the spins alone, without the orbital moments that spin–orbit coupling brings. The real moments on uranium, and their order, may be quite different, or they may vanish.", "r²SCAN puts the filled 5f levels of uranium too high and the empty ones too low, so the real gap may be much wider than r²SCAN's.", "r²SCAN+rVV10 can choose the wrong magnetic order, or give one to a crystal that really has none."], "caution": "The crystal's structure or ground state is in some doubt; see the notes after the results.", "values": {"filled_shells": {"Tl 6s": {"electrons_per_atom": 1.9, "centre_eV": -4.8, "lower_mark_eV": -6.4, "upper_mark_eV": -1.7}, "Tl 6p": {"electrons_per_atom": 1.0, "centre_eV": null, "lower_mark_eV": null, "upper_mark_eV": -0.7}, "Pd 4d": {"electrons_per_atom": 9.2, "centre_eV": -2.38, "lower_mark_eV": -4.2, "upper_mark_eV": -0.7}, "U 6d": {"electrons_per_atom": 2.6, "centre_eV": null, "lower_mark_eV": null, "upper_mark_eV": -1.3}, "U 5f": {"electrons_per_atom": 2.9, "centre_eV": -1.01, "lower_mark_eV": -2.8, "upper_mark_eV": -0.3}, "Se 4p": {"electrons_per_atom": 4.3, "centre_eV": -3.05, "lower_mark_eV": -4.8, "upper_mark_eV": -1.0}}, "shares_within_0.3_eV_of_the_valence_band_top_percent": {"Pd 4d": 31, "Se 4p": 31, "U 5f": 27, "U 6d": 4, "Tl 6s": 3, "Tl 6p": 2, "the rest": 2}, "shares_within_0.3_eV_of_the_conduction_band_bottom_percent": {"U 5f": 68, "Se 4p": 17, "Pd 4d": 7, "U 6d": 4, "Tl 6p": 1, "the rest": 2}, "shares_of_the_highest_filled_state_percent": {"Se 4p": 36, "U 5f": 26, "Pd 4d": 24, "U 6d": 6, "Tl 6s": 4, "Tl 6p": 1, "the rest": 3}, "shares_of_the_lowest_empty_state_percent": {"U 5f": 67, "Se 4p": 13, "U 6d": 9, "Pd 4d": 7, "Tl 6p": 2, "Tl 6s": 1, "the rest": 2}}, "structure": {"cell": {"a": 4.078, "b": 13.864, "c": 10.663}, "sites": [["Tl", "4c", 0, 0.2451, 0.25], ["Pd", "4c", 0, 0.5584, 0.25], ["U", "4a", 0, 0, 0], ["Se", "4c", 0, 0.9425, 0.25], ["Se", "8f", 0, 0.3638, 0.5364]], "relaxed_in": "r²SCAN+rVV10", "starting_structure": "a calculated one from the Open Quantum Materials Database"}, "ground_state": {"method": "r²SCAN+rVV10", "program": "our DFT code", "energy_above_hull_meV_per_atom": 0, "magnetic_order": "antiferromagnetic"}, "notes_on_the_results": {"notes": ["Part of Tl 6p lies far down, among the s bands, which pull its lower mark down to −12.8 eV, and can pull its centre too, which comes out at −4.18 eV, so neither is given as a value.", "Part of U 6d lies far down, among the s bands, which pull its lower mark down to −13.1 eV, and can pull its centre too, which comes out at −4.37 eV, so neither is given as a value.", "The remaining notes are on the crystal's structure and ground state.", "The ground state's band edges weren't searched for again with spin–orbit coupling, so its gap with that may be too wide."]}, "run_times": {"this_property": ["Our DFT code, r²SCAN+rVV10 single point with density of states (24 atoms, 60 k-points, 336-point k-mesh for the density of states, spin-polarised): 8.2 min on 16 vCPUs (AMD EPYC)."]}}